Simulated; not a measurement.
{"formula": "Y8ZnAs3Te4", "space_group": "R-3m", "property": "optical response and colour of a metal", "method": {"name": "r²SCAN+rVV10", "program": "dft", "known_error": "In our tests on 21 metals, its reflectance near 633 nm missed the measured one by 4 percentage points in the median, but by 19 to 28 in copper, TiN and AuAl₂, and in an earlier test by 38 in VN."}, "notes": ["The spectrum is that of independent particles, without local fields or spin–orbit coupling. The free electrons' damping isn't calculated, but taken as 0.1 eV. The transitions between bands are smeared by 0.1 eV, and their lifetimes, which would smooth peaks and dips, are left out.", "A reflectance is a flat surface's at normal incidence, and the colour is that of its mirror reflection in daylight. They and ε are means over polarisations. The film is free-standing and has that mean ε, and the sunlight is AM1.5G. The sphere is far smaller than the wavelength, and a value for a range is a mean over photon energy. The dip is the lowest clear local minimum from 390 to 750 nm, and its place is only rough.", "The lowest plasmon is taken as the first energy at which ε₁ rises through zero with an ε₂ under 2, or under 5 if that zero is sharp. The strongest peak of energy loss can lie far higher. Over 8 eV ε₁ often grazes zero, so the plasmon can be many eV wide, and another zero could have counted. Its energy hasn't been tested against measurement."], "values": {"unscreened_plasma_energy_of_free_electrons_eV": 2.41, "polarisation_of_plasmon_and_onset": "none, as they are those of the mean ε", "lowest_plasmon_eV": 15.95, "interband_onset_eV": null, "reflectance_percent": {"450 nm": 32, "550 nm": 26, "633 nm": 23, "650 nm": 24}, "permittivity_at_633_nm": {"ε1": 4.4, "ε2": 4.7}, "dip_in_reflectance": {"wavelength_nm": 620, "reflectance_percent": 23}, "interband_ε2": {"0.5 eV": 44, "0.75 eV": 30, "1 eV": 17, "1.25 eV": 9.3, "1.5 eV": 5.6, "2 eV": 4.5, "3 eV": 8.1, "5 eV": 9.7}, "colour_CIELAB": {"L*": 58, "a*": -3, "b*": -8, "C*": 8}, "sunlight_absorbed_by_an_opaque_piece_percent": 61, "daylight_through_a_10_nm_film_percent": 57, "width_of_hyperbolic_range_eV": 0.0, "absorption_of_a_small_sphere_in_water_um2_per_um3": {"400 to 700 nm": 12, "700 to 1350 nm": 14}, "mean_interband_ε2_from_800_to_2500_nm": 20}, "structure": {"cell": {"a": 8.398, "c": 21.068}, "sites": [["Y", "6c", 0, 0, 0.2609], ["Y", "18h", 0.1649, 0.8351, 0.0738], ["Zn", "3a", 0, 0, 0], ["As", "9e", 0.5, 0, 0], ["Te", "3b", 0, 0, 0.5], ["Te", "9d", 0.5, 0, 0.5]], "relaxed_in": "r²SCAN+rVV10", "starting_structure": "a calculated one from the Alexandria database"}, "ground_state": {"method": "r²SCAN+rVV10", "program": "dft", "energy_above_hull_meV_per_atom": 29, "magnetic_order": "none"}, "notes_on_the_results": {"notes": ["The mean ε₁ first rises through zero at 0.38 eV, but with an ε₂ of 49 that is too damped to count as a plasmon. The lowest zero that is sharp, or has little loss, is the plasmon at 15.95 eV.", "Up to 8 eV, the mean ε₂ of the transitions between bands has local peaks of 44 at 0.5 eV and 9.7 at 5.0 eV. It is already over 1 at 0.3 eV, the lowest energy that is looked at, so no onset is given. A clear window, in which it stays under 1 just above the plasmon, is looked for only where the plasmon lies under 5 eV.", "At 633 nm, depending on the polarisation, it reflects 22% across c and 26% along c, a contrast of 4 points.", "Between 0.5 and 5 eV, a small sphere of it in water absorbs with its most prominent peak at 1.43 eV, where its cross-section for each volume is 20 μm² per μm³ and ε is −1.9 + 6.5i for the polarisation that absorbs most. By 5 eV that cross-section has risen further, to 40. The sphere's plasmon needs ε₁ near −3.5 and a small ε₂.", "From 5.75 eV to 6.03 eV, ε₁ is negative for one polarisation and positive for another, and that is the widest of several such stretches. But to count as hyperbolic it has to be larger in size than ε₂ in both, and no such range is 0.05 eV wide. Within that stretch it comes nearest at 5.88 eV, where ε is −0.64 + 8.6i across c and 0.61 + 8.6i along c."]}, "run_times": {"this_property": ["r²SCAN+rVV10 single point with independent-particle optics (16 atoms, 162 k-points, 81-point k-mesh for the optics, 264 bands, k·p interpolation between the k-points): 2.1 min on 16 vCPUs (Intel Xeon)."]}}